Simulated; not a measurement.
{"formula": "UCoAl", "space_group": "P-62m", "property": "magnetic ground state among collinear orders", "method": {"name": "r²SCAN", "program": "dft", "known_error": "On compounds of Ce, Yb and the actinides in our tests, it told rightly whether a magnet has a net moment or is an antiferromagnet in 29 of 41, and gave moments to 30 of 43 that have no magnetic order."}, "notes": ["The moments are spins alone, and a site's is that within a sphere whose radius is about 0.4 of its atom's shortest bond.", "A label such as Co1 counts that element's sites, in the structure's order.", "The values with spin–orbit coupling rest on a further run, with no atom moved and the spins started along c. All the others leave it out.", "The polarisation is averaged over about 0.1 eV.", "Moments that are too large can reverse the polarisation's sign, as they do in iron.", "r²SCAN puts the magnetic metals Cr, Fe and Co too low in energy beside many of their compounds, so one that has been made can seem unstable, most of all where that element is among its competing phases.", "A partly filled 5f shell has several states in r²SCAN, and a calculation can end in one that is up to 0.1 eV per atom above the lowest, with another gap and another ranking of the magnetic orders. In our tests, r²SCAN's volumes for metals with moments on uranium ran from 4% too small to 7% too large.", "The moments on uranium are the spins alone, without the orbital moment, which opposes the spin and is usually as large or larger. The real moments on uranium, and their order, may be quite different, and in many such metals they vanish.", "In our tests r²SCAN made most magnetic metals' net moments too large, a few by over half. A weak moment can be several times too large, and even a large one may not be real.", "DFT can miss strong correlation in the 5f bands of uranium, so the real states at the Fermi level may be quite different."], "caution": "Some of these results are doubtful; see the notes after them.", "structure": {"cell": {"a": 6.622, "c": 3.977}, "sites": [["U", "3f", 0.4275, 0, 0], ["Co", "1a", 0, 0, 0], ["Co", "2d", "1/3", "2/3", 0.5], ["Al", "3g", 0.7676, 0, 0.5]], "relaxed_in": "r²SCAN", "starting_structure": "a calculated one from the Materials Project"}, "values": {"magnetic_order": "ferrimagnetic", "kind_of_order_is_decided_in_this_method": true, "net_moment_μB_per_formula_unit": 1.66, "magnetisation_T": 0.39, "site_moments_μB": {"U": 1.79, "Co1": -0.45, "Co2": -0.71}, "spin_polarisation_at_fermi_level_percent": 1, "with_spin_orbit": {"sizes_of_spin_moments_μB": {"U": 1.58, "Co": {"from": 0.36, "to": 0.61}}, "net_spin_moment_μB_per_formula_unit": 1.5}, "without_it_on_the_same_k_points": {"sizes_of_spin_moments_μB": {"U": 1.78, "Co": {"from": 0.46, "to": 0.71}}, "net_spin_moment_μB_per_formula_unit": 1.65}, "list_of_orders": [{"order": "the ground state's order (spins opposed in all of the Co2–U pairs at 2.80 Å, all of the Co1–U pairs at 2.83 Å and none of the U–U pairs at 3.41 Å)", "energy_meV_per_magnetic_atom": 0}, {"order": "spins opposed in all of the Co1–U pairs at 2.83 Å and 2/3 of the U–U pairs at 3.41 Å (0.6 μB on only 1/3 of the Co)", "energy_meV_per_magnetic_atom": 15.0}, {"order": "spins opposed in 2/3 of the Co2–U pairs at 2.80 Å, 2/3 of the Co1–U pairs at 2.83 Å and 2/3 of the U–U pairs at 3.41 Å (0.3 μB on Co)", "energy_meV_per_magnetic_atom": 34}]}, "measured": ["Measurements find no magnetic order (quoted by Tateiwa et al., arXiv:1803.00145, 2018)."], "ground_state": {"method": "r²SCAN", "program": "dft", "energy_above_hull_meV_per_atom": 69}, "notes_on_the_results": {"notes": ["By their coarse meshes of k-points, the list's energies can be several meV off.", "Spins are opposed in all of the Co2–U pairs at 2.80 Å and in none of the U–U pairs at 3.41 Å.", "This is the lowest state found from 18 collinear starts. The list's distances and energies, per magnetic atom, are from rougher runs with fewer k-points, on the structure relaxed from parallel spins. Some spins of a parallel start turned over by themselves, so there is no relaxed parallel state to compare with. The list leaves out further states, from +34 up. The atoms that count as magnetic here are all of the U and 2/3 of the Co."]}}